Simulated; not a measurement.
{"material": "amorphous Al₀.₇Y₀.₃O₁.₅ on 3C-SiC", "family": "amorphous insulators on silicon, germanium and other cubic channels", "design": {"channel": "3C-SiC", "host": "Al", "guest": "Y", "share": 0.3, "nitrogen": 0}, "what": "one periodic stack of amorphous Al₀.₇Y₀.₃O₁.₅ and 3C-SiC(001), with two interfaces", "formula": "Al25Y11C60O74Si70", "method": "A stack is periodic, with two abrupt interfaces on 3C-SiC(001), and has no native oxide, interlayer, hydrogen or fixed charge. Both of the channel's faces end in Si. The insulator has just enough extra anions to take the electrons of the faces' cut bonds. The insulator was melted and quenched between the faces by the learned potential PET-MAD, with every mass set to 25 u, under restraints that keep the channel whole, its back bonds free of anions, the anions apart and the film unpolarised. Then r²SCAN relaxed it for up to about eight steps at one k-point, with the channel's inner planes held, and lined up the two sides by the potentials at their atoms. The insulator's edges are medians over 6 cells of the glass alone, which PET-MAD quenched and r²SCAN relaxed. They are from PBE0 with 1/ε∞ of exact exchange, in one snapshot of PET-MAD's zero-point and 300 K vibrations. The channel's edges are HSE06's at r²SCAN's lattice, with the valence edge raised as spin–orbit coupling raises r²SCAN's. The code is our DFT code, but for the channel's lattice and spin–orbit shift and the glass's ε∞, which are VASP's.", "check_against_measurements": {"summary": "This method failed its check, against internal photoemission from one group on 12 channels and photoemission from seven groups on silicon. Between channels, a change in the insulator's conduction edge over the channel's valence edge was 0.68 eV off (root mean square), where 0.5 was allowed and predicting no change gives 0.70. A change of insulator was 0.69 eV off for electrons, against 0.64, and 0.87 for holes, against 0.92. Without silica, both were about twice as far off as predicting no change. Against internal photoemission, the conduction edges of insulators other than silica lay 0.5 eV too low on silicon, on average, and 0.5 eV too high on germanium. Barriers for holes were 0.7 eV too high on average, and Al₂O₃'s and HfO₂'s on silicon 0.9 to 2.3 eV too high. Nine of the alloy channels weren't compared, SiGe among them. The channel's gap, which the barrier for electrons subtracts, is unchecked, as are the density, the permittivity and the bonds.", "properties": {}}, "caveats": ["The potential feels no long-range field, and it sets where the ions near the interface end up, and so the interface's dipole. Melting eight pairs again in r²SCAN moved their mean barriers by up to 0.7 eV, and the standard errors leave that out.", "A stack has a gap if r²SCAN gives it over 0.3 eV at its one k-point. The others are averaged in, and the mean is unsound if they are the majority.", "By our own rule, a cell is partly crystallised if its cations' strongest Bragg peak is over half a perfect crystal's. Glassy ones have 0.15 to 0.4 of it, and some lie between.", "The hybrid's gaps of these glasses can miss those of real films by about 2 eV either way. Silica's is 9.9 eV against a measured 8.9 (Afanas'ev and Stesmans, 2000)."], "this_stack": {"electron_barrier_ev": 2.344, "hole_barrier_ev": 2.014, "r2scan_gap_at_one_k_point_ev": 2.639}, "mean_of_all_stacks": {"electron_barrier_ev": 2.552, "hole_barrier_ev": 1.806, "percent_with_a_gap": 100.0}, "partly_crystallised": false, "strongest_bragg_peak_of_the_cations": 0.237, "mean_atom_of_the_channel_faces": {"bonds_to_insulator_anions": 2.05, "bonds_to_insulator_cations": 0.0, "bonds_along_the_face": 0.0, "share_with_under_four_bonds": 0.0}, "largest_force_left_ev_angstrom": 0.073, "quench_ps": 13.8, "structure_from_learned_potential": {"lattice_angstrom": [[8.708, 4.354, 0.0], [-4.354, 8.708, 0.0], [0.0, 0.0, 29.421]], "sites_fractional": [["Si", 0.9963, 0.0002, 0.4429], ["Si", 0.2835, 0.099, 0.4403], ["Si", 0.2018, 0.4038, 0.4395], ["Si", 0.5064, 0.4844, 0.4546], ["Si", 0.4067, 0.8007, 0.4429], ["Si", 0.7014, 0.9025, 0.4428], ["Si", 0.5768, 0.1778, 0.4513], ["Si", 0.9161, 0.3163, 0.4462], ["Si", 0.8126, 0.6081, 0.4415], ["Si", 0.099, 0.701, 0.44], ["C", 0.2475, 0.2508, 0.4047], ["C", 0.3477, 0.9474, 0.4068], ["C", 0.4566, 0.6445, 0.4114], ["C", 0.5546, 0.3428, 0.4129], ["C", 0.6446, 0.0497, 0.408], ["C", 0.753, 0.7544, 0.4063], ["C", 0.8537, 0.4541, 0.4066], ["C", 0.9456, 0.1549, 0.409], ["C", 0.0494, 0.8523, 0.4062], ["C", 0.1523, 0.5544, 0.4045], ["Si", 0.0963, 0.2005, 0.3694], ["Si", 0.1995, 0.8991, 0.369], ["Si", 0.3059, 0.6005, 0.3703], ["Si", 0.4035, 0.2998, 0.3709], ["Si", 0.4989, 0.9995, 0.3696], ["Si", 0.6014, 0.6984, 0.3709], ["Si", 0.7004, 0.3978, 0.3721], ["Si", 0.7967, 0.103, 0.3711], ["Si", 0.9002, 0.8017, 0.3688], ["Si", 0.0008, 0.5012, 0.3686], ["C", 0.15, 0.05, 0.333], ["C", 0.45, 0.15, 0.333], ["C", 0.35, 0.45, 0.333], ["C", 0.65, 0.55, 0.333], ["C", 0.55, 0.85, 0.333], ["C", 0.85, 0.95, 0.333], ["C", 0.75, 0.25, 0.333], ["C", 0.05, 0.35, 0.333], ["C", 0.95, 0.65, 0.333], ["C", 0.25, 0.75, 0.333], ["Si", 0.0, 0.0, 0.296], ["Si", 0.3, 0.1, 0.296], ["Si", 0.2, 0.4, 0.296], ["Si", 0.5, 0.5, 0.296], ["Si", 0.4, 0.8, 0.296], ["Si", 0.7, 0.9, 0.296], ["Si", 0.6, 0.2, 0.296], ["Si", 0.9, 0.3, 0.296], ["Si", 0.8, 0.6, 0.296], ["Si", 0.1, 0.7, 0.296], ["C", 0.25, 0.25, 0.259], ["C", 0.35, 0.95, 0.259], ["C", 0.45, 0.65, 0.259], ["C", 0.55, 0.35, 0.259], ["C", 0.65, 0.05, 0.259], ["C", 0.75, 0.75, 0.259], ["C", 0.85, 0.45, 0.259], ["C", 0.95, 0.15, 0.259], ["C", 0.05, 0.85, 0.259], ["C", 0.15, 0.55, 0.259], ["Si", 0.1, 0.2, 0.222], ["Si", 0.2, 0.9, 0.222], ["Si", 0.3, 0.6, 0.222], ["Si", 0.4, 0.3, 0.222], ["Si", 0.5, 1.0, 0.222], ["Si", 0.6, 0.7, 0.222], ["Si", 0.7, 0.4, 0.222], ["Si", 0.8, 0.1, 0.222], ["Si", 0.9, 0.8, 0.222], ["Si", 1.0, 0.5, 0.222], ["C", 0.15, 0.05, 0.185], ["C", 0.45, 0.15, 0.185], ["C", 0.35, 0.45, 0.185], ["C", 0.65, 0.55, 0.185], ["C", 0.55, 0.85, 0.185], ["C", 0.85, 0.95, 0.185], ["C", 0.75, 0.25, 0.185], ["C", 0.05, 0.35, 0.185], ["C", 0.95, 0.65, 0.185], ["C", 0.25, 0.75, 0.185], ["Si", 0.0, 0.0, 0.148], ["Si", 0.3, 0.1, 0.148], ["Si", 0.2, 0.4, 0.148], ["Si", 0.5, 0.5, 0.148], ["Si", 0.4, 0.8, 0.148], ["Si", 0.7, 0.9, 0.148], ["Si", 0.6, 0.2, 0.148], ["Si", 0.9, 0.3, 0.148], ["Si", 0.8, 0.6, 0.148], ["Si", 0.1, 0.7, 0.148], ["C", 0.25, 0.25, 0.111], ["C", 0.35, 0.95, 0.111], ["C", 0.45, 0.65, 0.111], ["C", 0.55, 0.35, 0.111], ["C", 0.65, 0.05, 0.111], ["C", 0.75, 0.75, 0.111], ["C", 0.85, 0.45, 0.111], ["C", 0.95, 0.15, 0.111], ["C", 0.05, 0.85, 0.111], ["C", 0.15, 0.55, 0.111], ["Si", 0.1004, 0.2039, 0.0753], ["Si", 0.1986, 0.897, 0.0753], ["Si", 0.2991, 0.5999, 0.0713], ["Si", 0.4014, 0.3028, 0.0749], ["Si", 0.4984, 0.9984, 0.0752], ["Si", 0.5948, 0.6999, 0.0727], ["Si", 0.7029, 0.4031, 0.0727], ["Si", 0.8006, 0.1035, 0.0755], ["Si", 0.8974, 0.8001, 0.0748], ["Si", 0.9993, 0.5026, 0.0715], ["C", 0.1484, 0.0504, 0.0416], ["C", 0.4536, 0.1517, 0.0407], ["C", 0.3558, 0.4478, 0.0335], ["C", 0.647, 0.5517, 0.0337], ["C", 0.5387, 0.8496, 0.0353], ["C", 0.8453, 0.9528, 0.0401], ["C", 0.7595, 0.2527, 0.0357], ["C", 0.0584, 0.3526, 0.0342], ["C", 0.9401, 0.6545, 0.0338], ["C", 0.2394, 0.7502, 0.0344], ["Si", 0.9988, 0.9999, 0.007], ["Si", 0.2999, 0.1019, 0.0078], ["Si", 0.2183, 0.3793, 0.9949], ["Si", 0.5115, 0.4748, 0.9951], ["Si", 0.3755, 0.8232, 0.9958], ["Si", 0.6918, 0.9133, 0.004], ["Si", 0.6045, 0.1924, 0.0039], ["Si", 0.9181, 0.2843, 0.998], ["Si", 0.781, 0.6306, 0.9964], ["Si", 0.0801, 0.7213, 0.9957], ["O", 0.7631, 0.0043, 0.5708], ["Al", 0.243, 0.6287, 0.6784], ["O", 0.0328, 0.4418, 0.8729], ["O", 0.8923, 0.5117, 0.7814], ["O", 0.902, 0.6312, 0.5819], ["O", 0.5513, 0.8561, 0.4717], ["Al", 0.931, 0.7386, 0.6299], ["O", 0.2106, 0.6271, 0.5605], ["O", 0.4648, 0.9149, 0.7251], ["O", 0.9931, 0.231, 0.7795], ["Al", 0.1539, 0.1429, 0.7927], ["O", 0.0646, 0.3631, 0.4669], ["O", 0.5363, 0.4115, 0.5053], ["Al", 0.7815, 0.3833, 0.6843], ["O", 0.9769, 0.983, 0.6999], ["O", 0.0444, 0.8743, 0.9752], ["O", 0.1652, 0.9768, 0.7705], ["O", 0.4514, 0.1896, 0.5653], ["O", 0.3673, 0.8305, 0.5537], ["Al", 0.0973, 0.2422, 0.5726], ["Y", 0.2683, 0.3591, 0.8521], ["O", 0.9596, 0.6512, 0.4682], ["Y", 0.5351, 0.2959, 0.6216], ["Al", 0.4302, 0.0291, 0.6801], ["Al", 0.0248, 0.3038, 0.6596], ["O", 0.1532, 0.4935, 0.7919], ["O", 0.7784, 0.2487, 0.8587], ["Al", 0.6106, 0.2989, 0.8439], ["O", 0.2197, 0.299, 0.5373], ["O", 0.786, 0.5524, 0.9477], ["O", 0.1872, 0.7353, 0.7228], ["O", 0.8847, 0.9891, 0.8668], ["O", 0.713, 0.311, 0.576], ["Y", 0.782, 0.0154, 0.6591], ["O", 0.3357, 0.4855, 0.6999], ["O", 0.4317, 0.4656, 0.5828], ["O", 0.361, 0.7701, 0.7899], ["O", 0.4911, 0.558, 0.9477], ["Al", 0.3156, 0.597, 0.9243], ["O", 0.1358, 0.2983, 0.7082], ["O", 0.686, 0.3565, 0.7357], ["O", 0.5836, 0.6926, 0.5866], ["O", 0.5507, 0.0376, 0.6367], ["O", 0.2955, 0.2569, 0.7799], ["Al", 0.9525, 0.5271, 0.9197], ["Al", 0.7127, 0.5057, 0.771], ["O", 0.7383, 0.782, 0.9739], ["Al", 0.9907, 0.5637, 0.8293], ["O", 0.6505, 0.0535, 0.9757], ["Al", 0.238, 0.6597, 0.8124], ["Al", 0.3981, 0.6568, 0.5846], ["O", 0.2477, 0.7528, 0.4709], ["O", 0.6827, 0.5792, 0.4748], ["O", 0.111, 0.1607, 0.628], ["Y", 0.5824, 0.8224, 0.7828], ["Y", 0.5906, 0.672, 0.6659], ["O", 0.3719, 0.6967, 0.6433], ["Al", 0.1, 0.0048, 0.6572], ["Al", 0.783, 0.1965, 0.5359], ["O", 0.8142, 0.8672, 0.7921], ["Al", 0.3895, 0.343, 0.5366], ["O", 0.5601, 0.3251, 0.9746], ["Al", 0.0255, 0.3971, 0.7524], ["Al", 0.0699, 0.5592, 0.5898], ["O", 0.148, 0.1676, 0.8527], ["Al", 0.8269, 0.8246, 0.8528], ["Y", 0.5362, 0.9867, 0.5559], ["O", 0.637, 0.4734, 0.823], ["O", 0.0693, 0.7272, 0.8167], ["O", 0.0453, 0.3901, 0.6052], ["O", 0.3512, 0.9787, 0.977], ["O", 0.4171, 0.1431, 0.4704], ["O", 0.333, 0.4541, 0.4689], ["O", 0.9425, 0.4465, 0.6983], ["O", 0.2372, 0.4498, 0.9457], ["O", 0.4465, 0.2102, 0.7017], ["Al", 0.3058, 0.3251, 0.7237], ["O", 0.7942, 0.7782, 0.6656], ["O", 0.5881, 0.1751, 0.8002], ["Y", 0.6327, 0.5882, 0.8873], ["O", 0.2612, 0.9746, 0.6794], ["O", 0.9361, 0.3585, 0.9493], ["O", 0.4729, 0.3404, 0.8771], ["O", 0.6502, 0.1252, 0.4988], ["Y", 0.9906, 0.8168, 0.7485], ["Y", 0.9629, 0.1878, 0.8939], ["O", 0.9916, 0.9104, 0.6162], ["O", 0.3077, 0.5938, 0.8649], ["O", 0.6441, 0.6479, 0.7429], ["O", 0.9536, 0.129, 0.9748], ["O", 0.3404, 0.7549, 0.9479], ["O", 0.1431, 0.0506, 0.4675], ["O", 0.2454, 0.2236, 0.976], ["O", 0.7015, 0.0681, 0.7283], ["O", 0.8206, 0.3147, 0.4902], ["O", 0.0533, 0.8687, 0.529], ["Al", 0.941, 0.9687, 0.5595], ["O", 0.644, 0.7863, 0.8559], ["Y", 0.6967, 0.5252, 0.5529], ["Y", 0.8157, 0.1031, 0.7992], ["Al", 0.2904, 0.8742, 0.7422], ["O", 0.8494, 0.9491, 0.4693], ["O", 0.8488, 0.2336, 0.6596], ["O", 0.8714, 0.6478, 0.8712], ["O", 0.6641, 0.4708, 0.6511], ["Al", 0.2069, 0.7878, 0.5319], ["Al", 0.5892, 0.2003, 0.7419], ["O", 0.0702, 0.6333, 0.9495], ["O", 0.0864, 0.645, 0.6446], ["O", 0.9628, 0.1473, 0.5473]]}, "structure_after_r2scan": {"lattice_angstrom": [[8.708, 4.354, 0.0], [-4.354, 8.708, 0.0], [0.0, 0.0, 29.421]], "sites_fractional": [["Si", 0.9978, 0.9996, 0.4422], ["Si", 0.285, 0.0986, 0.4403], ["Si", 0.2034, 0.4038, 0.4394], ["Si", 0.5085, 0.4795, 0.4545], ["Si", 0.4077, 0.799, 0.4421], ["Si", 0.7021, 0.902, 0.4425], ["Si", 0.5789, 0.1759, 0.4515], ["Si", 0.9176, 0.3141, 0.4463], ["Si", 0.8111, 0.6059, 0.4415], ["Si", 0.0989, 0.7004, 0.4401], ["C", 0.2486, 0.2504, 0.4047], ["C", 0.3485, 0.9469, 0.4067], ["C", 0.4574, 0.6439, 0.4107], ["C", 0.556, 0.3402, 0.4125], ["C", 0.6457, 0.0488, 0.4077], ["C", 0.7529, 0.7529, 0.4064], ["C", 0.8538, 0.4522, 0.4069], ["C", 0.9466, 0.1545, 0.4087], ["C", 0.0504, 0.8513, 0.406], ["C", 0.1522, 0.5542, 0.4045], ["Si", 0.0971, 0.2008, 0.3696], ["Si", 0.2002, 0.899, 0.3692], ["Si", 0.306, 0.6006, 0.3705], ["Si", 0.4042, 0.2993, 0.3711], ["Si", 0.4994, 0.9994, 0.3697], ["Si", 0.6013, 0.6982, 0.371], ["Si", 0.7006, 0.3972, 0.3722], ["Si", 0.7972, 0.1027, 0.3711], ["Si", 0.9002, 0.8011, 0.3691], ["Si", 0.0008, 0.5009, 0.369], ["C", 0.15, 0.05, 0.333], ["C", 0.45, 0.15, 0.333], ["C", 0.35, 0.45, 0.333], ["C", 0.65, 0.55, 0.333], ["C", 0.55, 0.85, 0.333], ["C", 0.85, 0.95, 0.333], ["C", 0.75, 0.25, 0.333], ["C", 0.05, 0.35, 0.333], ["C", 0.95, 0.65, 0.333], ["C", 0.25, 0.75, 0.333], ["Si", 0.0, 0.0, 0.296], ["Si", 0.3, 0.1, 0.296], ["Si", 0.2, 0.4, 0.296], ["Si", 0.5, 0.5, 0.296], ["Si", 0.4, 0.8, 0.296], ["Si", 0.7, 0.9, 0.296], ["Si", 0.6, 0.2, 0.296], ["Si", 0.9, 0.3, 0.296], ["Si", 0.8, 0.6, 0.296], ["Si", 0.1, 0.7, 0.296], ["C", 0.25, 0.25, 0.259], ["C", 0.35, 0.95, 0.259], ["C", 0.45, 0.65, 0.259], ["C", 0.55, 0.35, 0.259], ["C", 0.65, 0.05, 0.259], ["C", 0.75, 0.75, 0.259], ["C", 0.85, 0.45, 0.259], ["C", 0.95, 0.15, 0.259], ["C", 0.05, 0.85, 0.259], ["C", 0.15, 0.55, 0.259], ["Si", 0.1, 0.2, 0.222], ["Si", 0.2, 0.9, 0.222], ["Si", 0.3, 0.6, 0.222], ["Si", 0.4, 0.3, 0.222], ["Si", 0.5, 1.0, 0.222], ["Si", 0.6, 0.7, 0.222], ["Si", 0.7, 0.4, 0.222], ["Si", 0.8, 0.1, 0.222], ["Si", 0.9, 0.8, 0.222], ["Si", 1.0, 0.5, 0.222], ["C", 0.15, 0.05, 0.185], ["C", 0.45, 0.15, 0.185], ["C", 0.35, 0.45, 0.185], ["C", 0.65, 0.55, 0.185], ["C", 0.55, 0.85, 0.185], ["C", 0.85, 0.95, 0.185], ["C", 0.75, 0.25, 0.185], ["C", 0.05, 0.35, 0.185], ["C", 0.95, 0.65, 0.185], ["C", 0.25, 0.75, 0.185], ["Si", 0.0, 0.0, 0.148], ["Si", 0.3, 0.1, 0.148], ["Si", 0.2, 0.4, 0.148], ["Si", 0.5, 0.5, 0.148], ["Si", 0.4, 0.8, 0.148], ["Si", 0.7, 0.9, 0.148], ["Si", 0.6, 0.2, 0.148], ["Si", 0.9, 0.3, 0.148], ["Si", 0.8, 0.6, 0.148], ["Si", 0.1, 0.7, 0.148], ["C", 0.25, 0.25, 0.111], ["C", 0.35, 0.95, 0.111], ["C", 0.45, 0.65, 0.111], ["C", 0.55, 0.35, 0.111], ["C", 0.65, 0.05, 0.111], ["C", 0.75, 0.75, 0.111], ["C", 0.85, 0.45, 0.111], ["C", 0.95, 0.15, 0.111], ["C", 0.05, 0.85, 0.111], ["C", 0.15, 0.55, 0.111], ["Si", 0.1008, 0.2028, 0.075], ["Si", 0.1989, 0.8964, 0.0752], ["Si", 0.2995, 0.5992, 0.0714], ["Si", 0.4016, 0.3018, 0.0746], ["Si", 0.4983, 0.9976, 0.0749], ["Si", 0.5956, 0.6994, 0.0725], ["Si", 0.7032, 0.4021, 0.0726], ["Si", 0.8012, 0.1023, 0.0753], ["Si", 0.8976, 0.799, 0.0747], ["Si", 0.9995, 0.5017, 0.0715], ["C", 0.1488, 0.049, 0.0415], ["C", 0.4532, 0.1504, 0.0405], ["C", 0.3555, 0.447, 0.0337], ["C", 0.6482, 0.5508, 0.0339], ["C", 0.5393, 0.8488, 0.0352], ["C", 0.8456, 0.9513, 0.0401], ["C", 0.7596, 0.2509, 0.0358], ["C", 0.058, 0.3515, 0.0339], ["C", 0.9411, 0.6532, 0.0341], ["C", 0.2406, 0.7492, 0.0347], ["Si", 0.9996, 0.9965, 0.0071], ["Si", 0.3001, 0.0995, 0.0075], ["Si", 0.2189, 0.3775, 0.9947], ["Si", 0.5126, 0.4737, 0.996], ["Si", 0.3766, 0.8213, 0.9959], ["Si", 0.6927, 0.9113, 0.0038], ["Si", 0.6047, 0.1906, 0.0039], ["Si", 0.9174, 0.2815, 0.9979], ["Si", 0.7829, 0.6284, 0.9964], ["Si", 0.082, 0.7183, 0.9961], ["O", 0.7726, 0.9917, 0.5678], ["Al", 0.2527, 0.6101, 0.679], ["O", 0.0459, 0.4301, 0.8746], ["O", 0.9087, 0.4926, 0.7826], ["O", 0.9126, 0.6134, 0.5823], ["O", 0.5519, 0.8542, 0.471], ["Al", 0.9398, 0.7228, 0.6301], ["O", 0.2207, 0.6114, 0.5607], ["O", 0.4805, 0.8897, 0.7237], ["O", 0.0095, 0.2111, 0.7822], ["Al", 0.1721, 0.1252, 0.7957], ["O", 0.0662, 0.3626, 0.4667], ["O", 0.5371, 0.3992, 0.5048], ["Al", 0.7976, 0.366, 0.6851], ["O", 0.9908, 0.963, 0.7009], ["O", 0.0445, 0.8705, 0.9753], ["O", 0.1853, 0.9601, 0.7721], ["O", 0.4575, 0.1737, 0.5672], ["O", 0.378, 0.8141, 0.554], ["Al", 0.1081, 0.2284, 0.5732], ["Y", 0.2809, 0.3452, 0.8557], ["O", 0.9583, 0.6507, 0.4675], ["Y", 0.5477, 0.2783, 0.6232], ["Al", 0.4446, 0.0106, 0.6808], ["Al", 0.0401, 0.2846, 0.6612], ["O", 0.1692, 0.4746, 0.7932], ["O", 0.791, 0.2359, 0.8594], ["Al", 0.6233, 0.285, 0.8446], ["O", 0.2277, 0.2884, 0.5371], ["O", 0.791, 0.5498, 0.9479], ["O", 0.2007, 0.7176, 0.7235], ["O", 0.8942, 0.9757, 0.868], ["O", 0.7203, 0.2942, 0.5761], ["Y", 0.7943, 0.9976, 0.6617], ["O", 0.343, 0.4647, 0.7002], ["O", 0.4434, 0.4494, 0.5843], ["O", 0.378, 0.7495, 0.7895], ["O", 0.4948, 0.5553, 0.9482], ["Al", 0.3213, 0.593, 0.925], ["O", 0.1497, 0.2723, 0.71], ["O", 0.7038, 0.3367, 0.7367], ["O", 0.5935, 0.6754, 0.5867], ["O", 0.5653, 0.0239, 0.6374], ["O", 0.3114, 0.2404, 0.7824], ["Al", 0.9586, 0.5198, 0.9202], ["Al", 0.7297, 0.4872, 0.7717], ["O", 0.7391, 0.7796, 0.9739], ["Al", 0.0051, 0.5484, 0.8304], ["O", 0.651, 0.0518, 0.9757], ["Al", 0.2546, 0.6406, 0.8126], ["Al", 0.4083, 0.6415, 0.5853], ["O", 0.2502, 0.7496, 0.4706], ["O", 0.6802, 0.5728, 0.4746], ["O", 0.1232, 0.1423, 0.628], ["Y", 0.5988, 0.8036, 0.7827], ["Y", 0.6009, 0.6531, 0.667], ["O", 0.382, 0.678, 0.6441], ["Al", 0.1125, 0.9871, 0.658], ["Al", 0.7904, 0.1801, 0.5357], ["O", 0.8287, 0.8503, 0.7939], ["Al", 0.3985, 0.3271, 0.5388], ["O", 0.5612, 0.3243, 0.9752], ["Al", 0.0411, 0.3764, 0.7543], ["Al", 0.0805, 0.5433, 0.5908], ["O", 0.1632, 0.1526, 0.8556], ["Al", 0.8347, 0.8102, 0.8549], ["Y", 0.5451, 0.9726, 0.5567], ["O", 0.6498, 0.4572, 0.8228], ["O", 0.0875, 0.7091, 0.8176], ["O", 0.0606, 0.3743, 0.6072], ["O", 0.3502, 0.9759, 0.9767], ["O", 0.4187, 0.1421, 0.4704], ["O", 0.3355, 0.4571, 0.4675], ["O", 0.9598, 0.4259, 0.6997], ["O", 0.2429, 0.4444, 0.9451], ["O", 0.4606, 0.1908, 0.7037], ["Al", 0.3186, 0.3052, 0.7257], ["O", 0.8, 0.7625, 0.6642], ["O", 0.6011, 0.1593, 0.8018], ["Y", 0.6349, 0.5704, 0.8878], ["O", 0.275, 0.9581, 0.6796], ["O", 0.9351, 0.3524, 0.9486], ["O", 0.4895, 0.3334, 0.8786], ["O", 0.6523, 0.1181, 0.4986], ["Y", 0.0096, 0.8046, 0.7521], ["Y", 0.9741, 0.1772, 0.8952], ["O", 0.9985, 0.8964, 0.6169], ["O", 0.324, 0.5808, 0.8656], ["O", 0.6613, 0.6283, 0.743], ["O", 0.9544, 0.1255, 0.9751], ["O", 0.3425, 0.7508, 0.9483], ["O", 0.1441, 0.0492, 0.4667], ["O", 0.2456, 0.2213, 0.9757], ["O", 0.7134, 0.0482, 0.7302], ["O", 0.825, 0.3054, 0.491], ["O", 0.0644, 0.8577, 0.53], ["Al", 0.9517, 0.9573, 0.5603], ["O", 0.6534, 0.7686, 0.8561], ["Y", 0.7037, 0.5073, 0.5526], ["Y", 0.8284, 0.0872, 0.8015], ["Al", 0.3069, 0.8545, 0.7426], ["O", 0.8517, 0.9475, 0.4683], ["O", 0.8629, 0.2156, 0.6603], ["O", 0.884, 0.6343, 0.8711], ["O", 0.6774, 0.4519, 0.6524], ["Al", 0.2163, 0.773, 0.5327], ["Al", 0.6036, 0.1832, 0.7435], ["O", 0.0752, 0.6265, 0.9507], ["O", 0.0961, 0.6309, 0.645], ["O", 0.9725, 0.136, 0.5477]]}, "definitions": "The barrier for holes is the channel's valence edge less the insulator's, and that for electrons is the insulator's conduction edge less the channel's. By our own rule, the glass's valence edge passes over one filled level for every 20 anions, which in oxides usually puts it 0.2 to 0.7 eV under the highest, and with nitrogen can put it further. Its conduction edge passes over up to as many empty levels that are spread over fewer than ten atoms.", "run_times": ["r²SCAN and HSE06 on the channel's crystal in our DFT code (8 atoms): 9 s on 16 vCPUs (AMD EPYC).", "melt, quench and vibrations of the glass with PET-MAD, 6 runs (115 atoms): 1,015 to 2,264 s each on 4 vCPUs (AMD EPYC, Intel Xeon).", "r²SCAN relaxation of the glass in our DFT code, 6 runs (115 atoms): 102 to 998 s each on 16 vCPUs (AMD EPYC, Intel Xeon).", "levels of the glass in our DFT code, once with HSE06 and twice with dielectric-dependent PBE0, 6 runs (115 atoms): 194 to 282 s each on 16 vCPUs (AMD EPYC, Intel Xeon).", "melt and quench of the insulator on the channel with PET-MAD, 10 runs (240 atoms): 453 to 1,575 s each on 16 vCPUs (AMD EPYC, Intel Xeon).", "r²SCAN relaxation of the stack in our DFT code, 10 runs (240 atoms): 89 to 199 s each on 16 vCPUs (Intel Xeon)."]}